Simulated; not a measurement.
{"formula": "NiF2", "space_group": "P4_2/mnm", "property": "sound speeds, the Debye temperature, and rough estimates of the thermal conductivity", "method": {"name": "Christoffel's equation for sound, starting from the crystal as relaxed in PBEsol", "program": "dft", "run_in": "PBEsol", "by_quantity": ["Debye temperature, longitudinal speed of sound, transverse speed of sound: PBEsol, from the elastic constants"], "in_general": "The elastic constants, from strained cells in the ground state's own method, give the speeds and the Debye temperature. Cahill's model gives the conductivity of a glass, and Slack's formula a rough one for the crystal, with no scattering calculated and the anharmonicity guessed from Poisson's ratio. In our test on 51 measured crystals, with r²SCAN's elastic constants, Slack's was typically off by a factor of 2.6, either way. The ground state's own program gives the stresses. Our own scripts fit the elastic constants to them, and apply the published formulas."}, "structure": {"cell": {"a": 4.634, "c": 3.039}, "sites": [["Ni", "2a", 0, 0, 0], ["F", "4f", 0.3027, 0.3027, 0]], "relaxed_in": "PBEsol", "starting_structure": "a measured one from the Crystallography Open Database"}, "values": {"longitudinal_sound_speed_of_a_polycrystal_in_km/s": 6.07, "shear_sound_speed_of_a_polycrystal_in_km/s": 2.93, "Debye_mean_of_the_sound_speeds_in_km/s": 3.2, "highest_sound_speed_in_any_direction_in_km/s": 6.83, "lowest_sound_speed_in_any_direction_in_km/s": 1.79, "acoustic_impedance_of_a_polycrystal_in_MRayl": 29.9, "Debye_temperature_from_the_elastic_constants_in_K": 430, "least_lattice_thermal_conductivity_at_300_K_by_Cahill's_model_in_W/(m_K)": 1.14, "lattice_thermal_conductivity_at_300_K_by_Slack's_formula_in_W/(m_K)": 3.8}, "notes_on_the_results": {"notes": ["Sound, from the elastic constants by the DFT code's PBEsol: in a polycrystal 6.07 km/s lengthwise and 2.93 in shear, from a bulk modulus of 125 GPa, a shear modulus of 42.1 GPa and a density of 4.92 g/cm³. Its acoustic impedance is 29.9 MRayl.", "The three waves' speeds in km/s are 5.46, 4.47 and 2.89 along a; 6.60, 2.89 and 2.89 along c. Over all directions they range from 1.79 to 6.83.", "Debye temperature: 430 K, from a mean speed of 3.20 km/s, which is over the single crystal's directions and weights the slowest waves most.", "Cahill's model gives 1.14 W/(m K) at 300 K for the conductivity that its lattice would have as a glass, which is roughly the least that it could have.", "Slack's formula gives 3.8 W/(m K) at 300 K, for 6 atoms in the primitive cell and a Grüneisen parameter of 2.12, which is only guessed from Poisson's ratio, 0.35. No scattering of phonons was calculated."]}, "run_times": {"this_calculation": ["PBEsol relaxation in a fixed cell for the elastic constants, 2 runs (6 atoms, 300 k-points, spin-polarised): 10 s (3 steps) and 15 s (5 steps) on 16 vCPUs (AMD EPYC).", "PBEsol relaxation in a fixed cell for the elastic constants, 3 runs (6 atoms, 300 k-points, spin-polarised): from 6 s (1 step) to 13 s (4 steps) on 4 vCPUs (AMD EPYC), summing to 32 s.", "Together these used 8.8 vCPU-minutes."]}}